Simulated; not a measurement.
{"formula": "YZrMo4", "space_group": "F-43m", "property": "plasma frequency and Fermi velocity", "method": {"name": "r²SCAN", "program": "The DFT code and BoltzTraP2 26.3.1", "known_error": "In our tests on 28 metals, its plasma frequencies missed the measured ones by 13% in the median and were mostly too high, most of all in the magnets Fe and FeSn, at 1.7 and 2.6 times the measured."}, "notes": ["BoltzTraP2 interpolated the bands from 165 irreducible k-points. The sums over the Fermi surface are at 300 K, without spin–orbit coupling. The plasma frequency is Drude's, unscreened. All electrons are taken to have one mean free path λ, which isn't calculated. Correlations that make electrons heavier are left out."], "values": {"plasma_frequency_eV": 4.95, "rms_fermi_velocity_1e5_m_per_s": 4.81, "resistivity_times_mean_free_path_1e-16_ohm_m2": 10.7}, "structure": {"cell": {"a": 7.69}, "sites": [["Y", "4a", 0, 0, 0], ["Zr", "4c", 0.25, 0.25, 0.25], ["Mo", "16e", 0.6251, 0.6251, 0.6251]], "relaxed_in": "r²SCAN", "starting_structure": "a calculated one from the Alexandria database"}, "ground_state": {"method": "r²SCAN", "program": "dft", "energy_above_hull_meV_per_atom": 94, "magnetic_order": "none"}, "notes_on_the_results": {"notes": ["On their own k-mesh, these sums have 0.77 states per eV and atom at the Fermi level."]}, "run_times": {"this_property": ["r²SCAN single point with band energies, 5 runs (6 atoms, 7×7×7 k-mesh): from 6 s (bands at 35 k-points) to 32 s (bands at 320 k-points) on 4 vCPUs (AMD EPYC), summing to 76 s.", "BoltzTraP2, band interpolation and Boltzmann transport, 3 runs (6 atoms, 8 bands): from 8 s (165 irreducible k-points) to 9 s (72 irreducible k-points) on 4 vCPUs (AMD EPYC), summing to 26 s.", "Together these used 6.8 vCPU-minutes."]}}